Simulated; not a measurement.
{"formula": "Rb2CaCd2Te4", "space_group": "C2/m", "property": "band gap", "method": {"name": "HSE06, without phonons or spin–orbit coupling, but for the values that name the coupling", "program": "dft", "known_error": "In our tests on 150 semiconductors to which it gave 1 to 4 eV, HSE06 missed the measured gap by 0.3 eV on average, and was up to about 1 eV too narrow in ionic ones."}, "notes": ["The change that spin–orbit coupling makes to the gap is from HSE06 made self-consistent with it.", "In our tests on 16 gaps under 4 eV, HSE06 with the coupling was 0.2 eV narrower than measured on average, and it can be 1 eV narrower in an ionic crystal."], "values": {"band_gap_eV": 2.19, "gap_type": "direct", "valence_top_at": "Γ", "conduction_bottom_at": "Γ", "least_direct_gap_eV": 2.19, "band_gap_with_spin_orbit_eV": 1.98, "least_direct_gap_with_spin_orbit_eV": 1.98}, "structure": {"cell": {"a": 17.142, "b": 4.57, "c": 8.655, "beta": 109.02}, "sites": [["Rb", "4i", 0.1243, 0, 0.5552], ["Ca", "2a", 0, 0, 0], ["Cd", "4i", 0.3297, 0, 0.0218], ["Te", "4i", 0.2055, 0, 0.1922], ["Te", "4i", 0.4873, 0, 0.2437]], "relaxed_in": "r²SCAN+rVV10", "starting_structure": "a calculated one from the Alexandria database"}, "ground_state": {"method": "r²SCAN+rVV10", "program": "dft", "energy_above_hull_meV_per_atom": 0, "band_gap_eV": 1.8, "band_gap_with_spin_orbit_eV": 1.62, "magnetic_order": "none"}, "run_times": {"this_property": ["HSE06 single point with band energies (9 atoms, 36 k-points, bands at 4 k-points): 25 s on 16 vCPUs (Intel Xeon).", "HSE06 single point (9 atoms, 12 k-points): 11 s on 16 vCPUs (Intel Xeon).", "HSE06+SOC single point (9 atoms, 12 k-points): 27 s on 16 vCPUs (AMD EPYC).", "Together these used 17 vCPU-minutes."]}}